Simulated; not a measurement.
{"formula": "C5H7AgO2", "space_group": "P2_1/c", "property": "band gap", "method": {"name": "HSE06, without phonons or spin–orbit coupling, but for the values that name the coupling", "program": "dft", "known_error": "In our tests on 80 compounds of Cu or Ag, HSE06 missed the measured gap by 0.35 eV on average, and was usually too narrow."}, "notes": ["HSE06's band edges were sought on its k-mesh, at points where the ground state's bands lie at or near their edges, and where its own levels pointed to a narrower gap. So a place that symmetry doesn't fix is usually taken from those bands, and is only rough.", "Coordinates of k are in the reciprocal axes of the conventional cell."], "structure": {"cell": {"a": 10.051, "b": 8.807, "c": 5.892, "beta": 91.57}, "sites": [["Ag", "4e", 0.0691, 0.1231, 0.4109], ["H", "4e", 0.1577, 0.659, 0.7484], ["H", "4e", 0.2819, 0.6414, 0.1061], ["H", "4e", 0.3265, 0.2475, 0.0626], ["H", "4e", 0.388, 0.4969, 1.0056], ["H", "4e", 0.4076, 0.6874, 0.9179], ["H", "4e", 0.4171, 0.1121, 0.911], ["H", "4e", 0.4361, 0.1218, 0.21], ["C", "4e", 0.1539, 0.0141, 0.894], ["C", "4e", 0.2394, 0.5784, 0.7621], ["C", "4e", 0.253, 0.0201, 0.0886], ["C", "4e", 0.3341, 0.6001, 0.9589], ["C", "4e", 0.3645, 0.1314, 0.0685], ["O", "4e", 0.0867, 0.6049, 0.3638], ["O", "4e", 0.149, 0.1307, 0.7656]], "relaxed_in": "r²SCAN+rVV10", "starting_structure": "a measured one from the Crystallography Open Database"}, "values": {"band_gap_eV": 3.91, "gap_type": "indirect", "valence_top_at": "near k = (0.01, 0, 0.29)", "conduction_bottom_at": "near k = (0.09, 0.04, 0.48)", "least_direct_gap_eV": 3.98, "least_direct_gap_at": "near k = (0, 0.04, 0.39)", "band_gap_with_spin_orbit_eV": 3.89}, "ground_state": {"method": "r²SCAN+rVV10", "program": "dft", "energy_above_hull_meV_per_atom": 188, "band_gap_eV": 2.78, "magnetic_order": "none"}, "notes_on_the_results": {"notes": ["At their nearest, the two edges' k-points lie 0.21 Å⁻¹ apart.", "The gap with spin–orbit coupling is HSE06's, less the 0.02 eV that the coupling takes from the gap in r²SCAN on this structure.", "The remaining notes are on the crystal's structure and ground state.", "Its volume ends 5% smaller than in the measured structure from which it began. The calculation leaves out thermal and zero-point expansion."]}, "run_times": {"this_property": ["HSE06 single point with band energies (60 atoms, 24 k-points, bands at 3 k-points): 3.5 min on 32 vCPUs (AMD EPYC).", "r²SCAN single point, 2 runs (60 atoms): 11 s (90 k-points) and 12 s (24 k-points) on 16 vCPUs (AMD EPYC).", "r²SCAN single point with band energies, 3 runs (60 atoms, 24 k-points): from 11 s (bands at 35 k-points) to 29 s (bands at 57 k-points) on 16 vCPUs, summing to 51 s.", "r²SCAN+SOC single point with band energies (60 atoms, 24 k-points, with a search for the band edges): 27 min on 16 vCPUs (AMD EPYC).", "Together these used 9.4 vCPU-hours.", "Of these, the runs added for a study of the band edges with spin–orbit coupling used 7.6 vCPU-hours."]}}